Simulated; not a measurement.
{"formula": "Na2CdGe2S6", "space_group": "Cc", "property": "Pockels effect", "method": {"name": "r²SCAN perturbation theory for χ⁽²⁾, the Raman tensors, the Born charges and the vibrations at Γ, in a clamped cell at 0 K and at low optical frequency", "program": "The DFT code, with our own scripts for combining those by Veithen, Gonze and Ghosez's formula", "known_error": "In our tests on ten bulk crystals with gaps over 1.5 eV in r²SCAN, a main entry was typically 16% from the measured one and 0.6 to 1.3 times it, but three or four times off against films of AlN and GaN, and other entries were rougher."}, "notes": ["r is in Voigt's notation, with x along a, y along b and z normal to both. Symmetry gives the entries that aren't listed, and all change sign in the inverted crystal.", "Each largest value is over all polarisations of the light and directions of the field. The field's sense, which isn't given, is the one that makes r positive, and its parts' signs follow that.", "A field E changes the refractive index n by −n³rE/2.", "The electrons' and the ions' parts are given for the six largest entries only.", "The remaining notes are on the crystal's structure and ground state.", "The gap in r²SCAN is typically 20 to 30% too narrow, by our tests."], "structure": {"cell": {"a": 7.338, "b": 12.692, "c": 11.657, "beta": 98.74}, "sites": [["Na", "4a", 0, 0.0091, 0], ["Na", "4a", 0.109, 0.3001, 0.6366], ["Cd", "4a", 0.1693, 0.2503, 0.2895], ["Ge", "4a", 0.0419, 0.6385, 0.512], ["Ge", "4a", 0.3565, 0.0234, 0.7637], ["S", "4a", 0.0962, 0.0553, 0.2746], ["S", "4a", 0.1125, 0.4327, 0.8468], ["S", "4a", 0.304, 0.3417, 0.1265], ["S", "4a", 0.3497, 0.1864, 0.8159], ["S", "4a", 0.3707, 0.2804, 0.485], ["S", "4a", 0.3908, -0.0012, 0.575]], "relaxed_in": "r²SCAN", "starting_structure": "a measured one from the Crystallography Open Database"}, "values": {"largest_r_pm_per_V": 1.94, "largest_n3r_pm_per_V": 17.0, "largest_n3r_over_the_permittivity_along_the_field_pm_per_V": 2.25, "of_the_largest_r": {"light_polarised": "at θ = 79° from z and φ = 136° from x", "field": "at θ = 89° from z and φ = −50° from x", "electrons_part_pm_per_V": 1.35, "ions_part_pm_per_V": 0.59, "clamped_permittivity_along_the_field": 7.63}, "r_pm_per_V": {"r62": 1.6, "r51": -1.14, "r21": 1.09, "r53": -0.9, "r33": 0.89, "r11": 0.88, "r13": -0.67, "r31": -0.38, "r23": 0.22, "r42": 0.22}, "electrons_parts_pm_per_V": {"r62": 1.01, "r51": -0.88, "r21": 0.93, "r53": -0.72, "r33": 0.66, "r11": 0.57}, "ions_parts_pm_per_V": {"r62": 0.59, "r51": -0.25, "r21": 0.16, "r53": -0.18, "r33": 0.23, "r11": 0.31}, "refractive_indices_for_light_polarised": {"at θ = 79° from z and φ = 180° from x": 2.025, "along b": 2.108, "at θ = 11° from z and φ = 0° from x": 2.146}}, "ground_state": {"method": "r²SCAN", "program": "dft", "energy_above_hull_meV_per_atom": 0, "magnetic_order": "none"}, "notes_on_the_results": {"notes": ["The electrons' response keeps r²SCAN's own gap, which is about 2.8 eV on its k-mesh, though a mesh can miss the band edges. The cell is clamped, as above its acoustic resonances, so the part that a piezoelectric strain adds is left out.", "The product n³r is largest for about the same light and field as r.", "The ratio of n³r to the clamped permittivity along the field is largest for about the same light and field as r."]}, "run_times": {"this_property": ["r²SCAN DFPT Raman tensors and χ⁽²⁾ with their ground state (22 atoms, 32 k-points, further k-points of its own for the field's response): 6.2 min on 16 vCPUs (AMD EPYC).", "r²SCAN DFPT Γ-point phonons, permittivity and Born charges with their ground state (22 atoms, 30 k-points, further k-points of its own for the field's response): 86 s on 16 vCPUs (AMD EPYC).", "Together these used 2.0 vCPU-hours."]}}